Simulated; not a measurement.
{"formula": "Fr2WI6", "space_group": "Fm-3m", "property": "altermagnetism and spin splitting", "method": {"name": "r²SCAN+U+rVV10 (U = 3 eV on W)", "program": "dft", "known_error": "Its classing of a given order agreed with a second analysis for all 137 antiferromagnets in our tests, so it is as sure as the calculated order and structure."}, "notes": ["In the calculated order, spins are opposed in half of the W–W pairs at 8.17 Å and in all at 11.55 Å. The real crystal's pattern can be another.", "The values leave out spin–orbit coupling.", "The remaining notes are on the crystal's structure and ground state.", "Nearly all the compounds of Fr from which the hull is built are copies of like elements' compounds, so a missing competing phase is likelier than usual.", "The magnetic orders were compared without spin–orbit coupling, which is strong on W, and can change which is lowest.", "r²SCAN+U+rVV10 can choose the wrong magnetic order, or give one to a crystal that really has none."], "caution": "The crystal's structure or ground state is in some doubt; see the notes after the results.", "values": {"is_altermagnet": false, "largest_spin_moment_within_a_sphere_μB": 1.6}, "structure": {"cell": {"a": 11.55}, "sites": [["Fr", "8c", 0.25, 0.25, 0.25], ["W", "4a", 0, 0, 0], ["I", "24e", 0.241, 0, 0]], "relaxed_in": "r²SCAN+U+rVV10 (U = 3 eV on W)", "starting_structure": "a guess, made by putting other elements into another crystal's structure, with its cell estimated from like compounds, by learned potentials and a fit to DFT's volumes"}, "ground_state": {"method": "r²SCAN+U+rVV10", "program": "dft", "energy_above_hull_meV_per_atom": 5, "magnetic_order": "antiferromagnetic"}, "notes_on_the_results": {"notes": ["It isn't an altermagnet, since a translation takes one spin's atoms to the other's, which makes the two spins' bands the same at every k-point. None of the orders that were searched is one.", "The remaining notes are on the crystal's structure and ground state.", "The spins lie 8.2 Å or more apart and hardly couple, so they would be paramagnetic at all but the lowest temperatures.", "The ground state's band edges weren't searched for again with spin–orbit coupling, so its gap with that may be too wide.", "The gap in r²SCAN+U+rVV10 may be too narrow, but a U on Mo or W can also open a gap in a crystal that is really a metal."]}}